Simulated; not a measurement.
{"formula": "SrCa2MgF8", "space_group": "P2/m", "property": "electronic permittivity and Born charges", "method": {"name": "HSE06 perturbation theory, with the ions held, on the structure from r²SCAN", "program": "dft", "known_error": "In our tests of HSE06 on 19 crystals without moments, the electronic permittivity was typically 2% from the measured one, and at worst 35% too low."}, "notes": ["The indices and the reflectance, at normal incidence, hold well below the gap and above the vibrations, and the polarisability is by Clausius and Mossotti's relation. A single permittivity is a mean over directions, and the single index and the reflectance follow from the mean electronic permittivity. The principal indices are listed lowest first, and the birefringence is their spread.", "Tensors have x along a and y in the plane of a and b, and a Born tensor is that of the atom at its site's listed position, with a row for each direction of the field. An element's sites are numbered in the structure's order.", "The structure's stability wasn't tested in HSE06.", "The remaining notes are on the crystal's structure and ground state.", "The gap of a halide in r²SCAN is typically 25 to 35% too narrow, by our tests."], "structure": {"cell": {"a": 3.954, "b": 7.514, "c": 5.381, "beta": 94.02}, "sites": [["Sr", "1a", 0, 0, 0], ["Ca", "2l", 0.5, 0.2653, 0.5], ["Mg", "1b", 0, 0.5, 0], ["F", "2m", 0.4894, 0, 0.7348], ["F", "2n", 0.4453, 0.5, 0.2298], ["F", "4o", 0.0318, 0.2783, 0.7549]], "relaxed_in": "r²SCAN", "starting_structure": "a calculated one from the Alexandria database"}, "values": {"electronic_permittivity": 2.1, "refractive_index": 1.45, "principal_refractive_indices": [1.447, 1.448, 1.453], "birefringence": 0.006, "reflectance_below_the_gap": 0.034, "electronic_polarisability_Å3_per_formula_unit": 10.2, "electronic_permittivity_tensor": [[2.1, 0, 0], [0, 2.11, 0], [0, 0, 2.1]], "born_charges_e": [{"site": "Sr", "mean": 2.39, "tensor": [[2.45, 0, -0.01], [0, 2.39, 0], [0.01, 0, 2.34]]}, {"site": "Ca", "mean": 2.33, "tensor": [[2.29, 0, -0.01], [0, 2.37, 0], [-0.02, 0, 2.32]]}, {"site": "Mg", "mean": 2.16, "tensor": [[2.09, 0, 0.04], [0, 2.19, 0], [0.06, 0, 2.21]]}, {"site": "F1", "mean": -1.19, "tensor": [[-1.22, 0, -0.02], [0, -1.16, 0], [-0.02, 0, -1.17]]}, {"site": "F2", "mean": -1.13, "tensor": [[-1.04, 0, -0.07], [0, -1.2, 0], [-0.07, 0, -1.16]]}, {"site": "F3", "mean": -1.14, "tensor": [[-1.15, 0, 0.04], [0, -1.15, 0.02], [0.04, 0.04, -1.13]]}]}, "ground_state": {"method": "r²SCAN", "program": "dft", "energy_above_hull_meV_per_atom": 81, "magnetic_order": "none"}, "run_times": {"this_property": ["HSE06 single point (12 atoms, 16 k-points): 9 s on 16 vCPUs (Intel Xeon).", "HSE06 DFPT permittivity and Born charges with their ground state (12 atoms, 16 k-points, further k-points of its own for the field's response): 36 s on 16 vCPUs (Intel Xeon).", "Together these used 12 vCPU-minutes."]}}